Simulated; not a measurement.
{"formula": "TlCr3S5", "space_group": "C2/m", "property": "phonon spectrum", "method": {"name": "harmonic phonons by finite displacements in r²SCAN", "program": "The DFT code for the forces and phonopy 4.13 for the interpolation, with our own scripts for the force constants and sums", "known_error": "In our tests of r²SCAN on magnetic insulators, mostly with a U, the highest optical frequency at Γ, without any longitudinal shift, was typically 1% from the measured one and at worst 35% (17 crystals), and the entropy, which lacks the spins' part, up to 22% too low (4)."}, "notes": ["The force constants are from frozen waves at 6 distinct wavevectors, on a superlattice that is at least 7 Å across.", "The LO–TO splitting is from Born charges and ε∞ found by perturbation theory with PBEsol+U, on the crystal as relaxed in PBEsol+U, with a U of 2.8 eV on Cr, so the longitudinal modes and the highest frequency are less sure than the rest.", "The optical frequencies at Γ are without the shift of the longitudinal modes.", "On a superlattice under 10 Å across the displacements may be off by 5% or more, since it has few of the long waves on which they rest.", "The sums over the modes are given whether or not the crystal survives to each temperature, and leave out anharmonicity, thermal expansion and the spins' part.", "The forces are those of its calculated ferrimagnetic order at 0 K.", "An instability between the calculated wavevectors could be missed, as could a weak one to a uniform strain.", "The Debye temperature is that of a Debye spectrum with the same mean frequency, and can lie far from the usual one, which rests on the sound waves.", "The dispersion's lines are in the reciprocal axes of the conventional cell, and run from Γ up to the wave that doubles the primitive cell. A point with * is interpolated, which is least sure for the lowest branches, and can make a real mode imaginary. At ζ = 0 the longitudinal modes have their shift for that direction. On a superlattice under 10 Å across, a low mode with * can be off by half or more, as one was in our test of HfVGe.", "Wavevectors q are in the reciprocal axes of the conventional cell.", "The vibrations are calculated without spin–orbit coupling, which can shift them with such heavy atoms.", "The remaining notes are on the crystal's structure and ground state.", "r²SCAN can choose the wrong magnetic order, or give one to a crystal that really has none."], "caution": "The crystal's structure or ground state is in some doubt; see the notes after the results.", "structure": {"cell": {"a": 19.435, "b": 3.501, "c": 12.006, "beta": 122.22}, "sites": [["Tl", "4i", 0.2372, 0, 0.3238], ["Cr", "2a", 0, 0, 0], ["Cr", "2c", 0, 0, 0.5], ["Cr", "4i", 0.3364, 0, 0.1122], ["Cr", "4i", 0.4866, 0, 0.7273], ["S", "4i", 0.0763, 0, 0.8933], ["S", "4i", 0.0911, 0, 0.4179], ["S", "4i", 0.2443, 0, 0.8818], ["S", "4i", 0.4204, 0, 0.8462], ["S", "4i", 0.422, 0, 0.3505]], "relaxed_in": "r²SCAN", "starting_structure": "a calculated one from the Materials Project"}, "values": {"has_imaginary_modes": false, "highest_frequency_cm-1": 386, "optical_frequencies_at_gamma_cm-1": [23, 28, 37, 43, 46, 47, 83, 101, 106, 109, 110, 135, 139, 147, 148, 157, 167, 168, 194, 216, 222, 247, 249, 251, 258, 260, 264, 270, 278, 280, 292, 293, 295, 299, 300, 303, 304, 308, 318, 319, 326, 328, 331, 338, 338, 348, 348, 353, 357, 376, 377], "highest_longitudinal_frequency_at_gamma_cm-1": 380, "frequencies_at_zone_boundary_cm-1": {"q = (1/2, 1/2, 0)": [19, 20, 32, 32, 64, 64, 129, 141, 142, 154, 158, 161, 163, 172, 172, 179, 182, 187, 197, 211, 218, 223, 224, 231, 238, 241, 243, 246, 258, 270, 274, 282, 287, 291, 295, 297, 298, 299, 305, 305, 310, 316, 316, 320, 321, 324, 325, 329, 329, 338, 340, 344, 347, 357], "q = (1/2, 1/2, 1/2)": [19, 19, 32, 32, 64, 64, 130, 142, 143, 156, 158, 161, 165, 170, 172, 177, 181, 184, 200, 212, 220, 222, 224, 230, 237, 240, 247, 250, 261, 264, 267, 282, 288, 294, 295, 296, 300, 303, 306, 307, 312, 314, 317, 318, 320, 322, 325, 326, 332, 336, 342, 344, 344, 357], "q = (1, 0, 1/2)": [21, 23, 32, 33, 40, 44, 44, 47, 74, 86, 87, 90, 108, 114, 133, 136, 139, 153, 158, 169, 170, 194, 207, 235, 238, 247, 258, 261, 262, 266, 266, 276, 280, 281, 294, 300, 300, 301, 302, 306, 308, 319, 320, 322, 324, 335, 343, 345, 348, 351, 361, 365, 373, 377], "q = (0, 0, 1/2)": [21, 22, 22, 36, 40, 44, 57, 58, 69, 72, 88, 99, 108, 118, 135, 139, 144, 149, 156, 156, 168, 183, 222, 223, 241, 248, 259, 260, 264, 264, 272, 275, 278, 286, 293, 298, 299, 304, 305, 307, 308, 318, 323, 324, 330, 331, 336, 344, 347, 353, 357, 361, 380, 384], "q = (1, 0, 0)": [22, 22, 26, 34, 41, 46, 48, 52, 77, 82, 89, 108, 109, 121, 123, 143, 147, 153, 153, 158, 161, 183, 208, 230, 243, 247, 249, 261, 262, 266, 275, 277, 278, 293, 294, 295, 301, 303, 306, 306, 309, 318, 319, 324, 326, 329, 340, 347, 347, 349, 357, 361, 378, 386]}, "dispersion_cm-1": {"(ζ, 0, 0)": {"ζ = 0": [0, 0, 0, 23, 28, 37, 46, 47, 55, 86, 101, 106, 109, 110, 136, 139, 147, 150, 157, 167, 170, 195, 216, 222, 247, 249, 253, 258, 260, 264, 270, 278, 280, 292, 293, 295, 299, 300, 303, 304, 308, 318, 319, 326, 329, 336, 338, 345, 348, 349, 353, 357, 377, 379], "ζ = 1/2*": [19, 20, 23, 31, 37, 39, 46, 48, 62, 91, 91, 100, 108, 120, 132, 144, 146, 147, 158, 163, 167, 188, 211, 228, 244, 247, 250, 260, 263, 266, 272, 277, 279, 292, 294, 295, 300, 302, 303, 305, 309, 318, 320, 326, 326, 332, 342, 345, 347, 350, 353, 360, 375, 384], "ζ = 1": [22, 22, 26, 34, 41, 46, 48, 52, 77, 82, 89, 108, 109, 121, 123, 143, 147, 153, 153, 158, 161, 183, 208, 230, 243, 247, 249, 261, 262, 266, 275, 277, 278, 293, 294, 295, 301, 303, 306, 306, 309, 318, 319, 324, 326, 329, 340, 347, 347, 349, 357, 361, 378, 386]}, "(0, ζ, 0)": {"ζ = 0": [0, 0, 0, 23, 35, 37, 43, 47, 47, 83, 101, 106, 110, 111, 135, 139, 148, 148, 157, 167, 168, 194, 216, 221, 247, 249, 251, 258, 260, 265, 270, 278, 280, 292, 293, 295, 299, 300, 304, 306, 318, 319, 326, 326, 328, 331, 338, 338, 348, 353, 357, 360, 376, 377], "ζ = 1/2*": [19, 20, 32, 32, 64, 64, 129, 141, 142, 156, 157, 160, 164, 170, 174, 177, 184, 187, 197, 212, 218, 222, 224, 232, 237, 241, 244, 246, 258, 270, 273, 283, 287, 291, 294, 296, 299, 300, 302, 306, 310, 314, 316, 320, 322, 323, 327, 327, 331, 337, 341, 345, 345, 357], "ζ = 1": [22, 22, 26, 34, 41, 46, 48, 52, 77, 82, 89, 108, 109, 121, 123, 143, 147, 153, 153, 158, 161, 183, 208, 230, 243, 247, 249, 261, 262, 266, 275, 277, 278, 293, 294, 295, 301, 303, 306, 306, 309, 318, 319, 324, 326, 329, 340, 347, 347, 349, 357, 361, 378, 386]}, "(0, 0, ζ)": {"ζ = 0": [0, 0, 0, 23, 28, 37, 43, 47, 53, 83, 101, 106, 109, 110, 135, 139, 147, 150, 157, 167, 169, 195, 216, 223, 247, 249, 251, 258, 260, 264, 271, 278, 280, 293, 293, 295, 299, 300, 303, 304, 308, 319, 319, 326, 329, 333, 338, 339, 348, 352, 357, 364, 377, 379], "ζ = 1/4*": [18, 18, 23, 31, 38, 38, 45, 50, 62, 78, 89, 107, 109, 119, 125, 143, 145, 151, 157, 161, 170, 188, 219, 223, 245, 247, 255, 260, 263, 264, 271, 277, 279, 288, 294, 296, 299, 302, 303, 306, 308, 318, 322, 326, 328, 333, 337, 341, 347, 352, 357, 363, 377, 383], "ζ = 1/2": [21, 22, 22, 36, 40, 44, 57, 58, 69, 72, 88, 99, 108, 118, 135, 139, 144, 149, 156, 156, 168, 183, 222, 223, 241, 248, 259, 260, 264, 264, 272, 275, 278, 286, 293, 298, 299, 304, 305, 307, 308, 318, 323, 324, 330, 331, 336, 344, 347, 353, 357, 361, 380, 384]}}, "density_of_states": {"bin_width_cm-1": 20, "percent_of_modes": [0, 7, 3, 2, 2, 3, 4, 7, 6, 4, 4, 5, 6, 7, 7, 13, 11, 7, 3, 0]}, "mean_frequency_cm-1": 226, "mean_frequency_by_element_cm-1": {"Tl": 38, "Cr": 228, "S": 262}, "debye_temperature_of_the_mean_frequency_K": 433, "widest_gap_cm-1": 0, "zero_point_energy_meV_per_atom": 42.0, "vibrational_free_energy_meV_per_atom": {"50 K": 41, "100 K": 38, "200 K": 22, "298 K": -3, "600 K": -121, "1000 K": -336}, "vibrational_entropy_J_per_K_mol_atoms": {"50 K": 3.8, "100 K": 9.3, "200 K": 20.3, "298 K": 28.7, "600 K": 45.1, "1000 K": 57.6}, "isochoric_heat_capacity_J_per_K_mol_atoms": {"50 K": 4.9, "100 K": 11.7, "200 K": 19.6, "298 K": 22.3, "600 K": 24.2, "1000 K": 24.7}, "isochoric_specific_heat_at_298_K_J_per_g_K": 0.385, "mean_on_site_force_constant_N_per_m": {"Tl": 21, "Cr": 183, "S": 140}, "rms_displacement_along_one_axis_at_298_K_Å": {"Tl": 0.185, "Cr": 0.077, "S": 0.082}, "rms_displacement_along_one_axis_at_0_K_Å": {"Tl": 0.05, "Cr": 0.042, "S": 0.048}, "rms_displacement_by_axis_at_298_K_Å": {"Tl": {"a": 0.219, "b": 0.154, "c": 0.169}, "Cr": {"a": 0.082, "b": 0.072, "c": 0.079}, "S": {"a": 0.086, "b": 0.077, "c": 0.083}}}, "ground_state": {"method": "r²SCAN", "program": "dft", "energy_above_hull_meV_per_atom": 0, "magnetic_order": "ferrimagnetic", "kind_of_order_is_decided_in_this_method": false}, "notes_on_the_results": {"notes": ["The zone's boundary is listed only where a wave doubles the cell. The softest mode there has 100% of its kinetic energy on Tl, and moves the atoms mostly along a. Tl moves furthest.", "The spectrum has no gap wider than 6 cm⁻¹.", "The remaining notes are on the crystal's structure and ground state.", "The magnetic order is undecided, since the lowest states are too close to rank with confidence.", "Against the structure on which the magnetic orders were first compared, the lowest one's relaxation shifts atoms by up to 0.09 Å.", "Without a U, the gap in r²SCAN of a compound with moments on an open d shell can be several times too narrow."]}, "run_times": {"this_property": ["r²SCAN single point, 156 runs (spin-polarised): from 27 s (18 atoms, 192 k-points) to 3.5 min (36 atoms, 96 k-points) on 16 vCPUs (AMD EPYC), summing to 5.4 h.", "PBEsol+U single point, 3 runs (18 atoms, spin-polarised): from 12 s (24 k-points, light settings) to 16 s (40 k-points) on 4 vCPUs (AMD EPYC), summing to 42 s.", "PBEsol+U single point (18 atoms, 160 k-points, spin-polarised): 19 s on 16 vCPUs (AMD EPYC).", "PBEsol+U relaxation, 2 runs (18 atoms, spin-polarised): 19 s (144 k-points, 2 steps) and 25 s (81 k-points, 7 steps) on 16 vCPUs (AMD EPYC).", "PBEsol+U search for the lowest filling of the orbitals (18 atoms, 12 k-points, spin-polarised, light settings): 11 s on 4 vCPUs (AMD EPYC).", "PBEsol+U single point with band energies, 3 runs (18 atoms, 144 k-points, spin-polarised): from 15 s (bands at 15 k-points) to 38 s (bands at 140 k-points) on 16 vCPUs (AMD EPYC), summing to 76 s.", "PBEsol+U DFPT permittivity and Born charges with their ground state (18 atoms, 81 k-points, further k-points of its own for the field's response, spin-polarised): 2.1 min on 16 vCPUs (AMD EPYC).", "phonopy, phonon spectrum and thermal properties from given force constants (18 atoms): 7 s on 4 vCPUs (AMD EPYC).", "phonopy, phonon density of states from given force constants (18 atoms): 4 s on 4 vCPUs (AMD EPYC).", "phonopy, phonon dispersion from given force constants (18 atoms): 2 s on 4 vCPUs (AMD EPYC).", "Together these used 88 vCPU-hours."]}}